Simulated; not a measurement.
{"formula": "K2PaSbO6", "space_group": "P4/mmm", "property": "Bader charges", "method": {"name": "r²SCAN, with Bader's analysis of the density", "program": "our DFT code", "known_error": "In our tests on over 100 crystals, our DFT code's and VASP's mean charges of an element differed by 0.01 e in the median, and by about 0.3 e at most, in perchlorates, where our DFT code's match a calculation with all the electrons."}, "notes": ["Sites are numbered by element in the order of the structure's list, and are given only where an element's atoms differ by 0.05 e or more.", "A Bader charge is not an oxidation state: in a salt it's usually smaller, and in an alloy it also counts how the atoms share the space.", "Our own script averages the atoms' charges, and gives any maximum of the density on a bond between two like atoms of a non-metal or metalloid to those atoms.", "The values leave out spin–orbit coupling.", "The remaining notes are on the crystal's structure and ground state.", "Few compounds of Pa have been made, so a missing competing phase is likelier than usual.", "Where empty 5f levels set the gap, that in r²SCAN can be far narrower than a hybrid functional's, and we haven't tested it against measurement."], "caution": "The crystal's structure or ground state is in some doubt; see the notes after the results.", "values": {"mean_charges_e": {"K": 0.84, "Pa": 2.98, "Sb": 3.04, "O": -1.28}, "charges_of_unlike_sites_e": {"O1": -1.24, "O2": -1.35, "O3": -1.28}, "mean_basin_volumes_Å3": {"K": 17.1, "Pa": 15.1, "Sb": 9.3, "O": 14.4}}, "structure": {"cell": {"a": 5.878, "c": 4.198}, "sites": [["K", "2e", 0, 0.5, 0.5], ["Pa", "1a", 0, 0, 0], ["Sb", "1c", 0.5, 0.5, 0], ["O", "1b", 0, 0, 0.5], ["O", "1d", 0.5, 0.5, 0.5], ["O", "4j", 0.2615, 0.2615, 0]], "relaxed_in": "r²SCAN", "starting_structure": "a calculated one from the Alexandria database"}, "ground_state": {"method": "r²SCAN", "program": "our DFT code", "energy_above_hull_meV_per_atom": 49, "magnetic_order": "none"}, "notes_on_the_results": {"notes": ["The remaining notes are on the crystal's structure and ground state.", "The crystal lies 49 meV per atom above another structure of this formula, one from our own calculations in space group Fm-3m."]}, "run_times": {"this_property": ["Our DFT code, r²SCAN single point with Bader charges (10 atoms, 250 k-points): 21 s on 4 vCPUs (Intel Xeon)."]}}